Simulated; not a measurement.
{"formula": "SrRh2GeSi", "space_group": "P4/nmm", "property": "orbital make-up of the electronic states", "method": {"name": "r²SCAN, with Löwdin's projections of the states", "program": "our DFT code", "known_error": "In our tests on 61 crystals, our DFT code and VASP agreed within 0.05 eV on a centre and 1 point on a share nine times in ten, but another choice of orbitals often changes a share by 10 to 60% of itself, and typically moves a centre by 0.1 eV, or by 0.3 for an early metal's d and 0.7 for a metal's p."}, "notes": ["Our DFT code projects the states on free atoms' orbitals, made orthogonal by Löwdin's method, and our own script averages over energy, so counts and shares are approximate.", "A shell's centre is the mean energy of the middle 80% of its filled states, over all its element's atoms, and its marks are the means around their 10% and 90% points. Its count includes its share of the bonds, so a formally empty shell has one too.", "Energies are from the Fermi level, and states are counted down to −12 eV, or −17 for Ge 4s, Ge 4p and Si 3p. A shell may have gaps between its marks, so its centre is a mean and needn't be a level. Weight in a distant band can pull a mark far out, and the centre too.", "Densities of states are of both spins, and are converged to about 5%, except beside narrow peaks and in dips. Those at the Fermi level are averaged over about 0.1 eV, so beside a steep edge they take in its tail.", "The rest of the states lies in shells that aren't named, such as most elements' outer s, or in no orbital, as between the atoms. Most metals' empty p shells aren't projected on, so their neighbours' counts and shares take in part of that weight.", "The empty d shell of Sr is projected on for the shares, and not for the counts.", "The d shell of Sr is wide enough to take in part of the neighbours' states, so its weight at the Fermi level can be too high."], "structure": {"origin_choice": 2, "cell": {"a": 4.257, "c": 9.966}, "sites": [["Sr", "2c", 0.25, 0.25, 0.2504], ["Rh", "2a", 0.75, 0.25, 0], ["Rh", "2c", 0.25, 0.25, 0.6343], ["Ge", "2b", 0.75, 0.25, 0.5], ["Si", "2c", 0.25, 0.25, 0.8809]], "relaxed_in": "r²SCAN", "starting_structure": "a calculated one from the Open Quantum Materials Database"}, "values": {"filled_shells": {"Rh 4d": {"electrons_per_atom": 8.5, "centre_eV": -2.97, "lower_mark_eV": -5.0, "upper_mark_eV": -1.4}, "Ge 4s": {"electrons_per_atom": 1.5, "centre_eV": -8.96, "lower_mark_eV": -10.9, "upper_mark_eV": -3.6}, "Ge 4p": {"electrons_per_atom": 2.8, "centre_eV": -3.44, "lower_mark_eV": -6.7, "upper_mark_eV": -0.5}, "Si 3p": {"electrons_per_atom": 2.9, "centre_eV": -3.66, "lower_mark_eV": -5.2, "upper_mark_eV": -0.9}}, "states_at_the_fermi_level_per_eV_per_atom": 0.44, "mean_states_per_eV_per_atom_in_ranges_from_the_fermi_level": {"−1.5 to 0 eV": 0.43, "−0.3 to 0 eV": 0.43, "0 to 0.3 eV": 0.49, "0 to 1.5 eV": 0.5}, "shares_at_the_fermi_level_percent": {"Rh 4d": 36, "Ge 4p": 22, "Sr 4d": 18, "Si 3p": 14, "Ge 4s": 2, "the rest": 8}, "states_at_the_fermi_level_per_eV_per_atom_of_its_element": {"Sr 4d": 0.4, "Rh 4d": 0.39, "Ge 4s": 0.043, "Ge 4p": 0.5, "Si 3p": 0.31}}, "ground_state": {"method": "r²SCAN", "program": "our DFT code", "energy_above_hull_meV_per_atom": 92, "magnetic_order": "none"}, "notes_on_the_results": {"notes": ["Within 1.5 eV of the Fermi level the density of states, per eV and atom and averaged over about 0.1 eV, is highest (0.68) at +0.45 eV. Within 1.5 eV of the Fermi level it is lowest (0.34) at −1.35 eV.", "The remaining notes are on the crystal's structure and ground state.", "The crystal lies 92 meV per atom above another structure of this formula, one from OQMD in space group I4mm."]}, "run_times": {"this_property": ["Our DFT code, r²SCAN single point with density of states, 2 runs (10 atoms, 256 k-points, 1,792-point k-mesh for the density of states): 19 to 31 s each on 16 vCPUs (Intel Xeon).", "Of these, the runs added for the analysis of the shells (methods run: r²SCAN) used 5.1 vCPU-minutes.", "Of these, the runs added for the analysis of the Fermi level (methods run: r²SCAN) used 8.3 vCPU-minutes.", "A calculation may also rest on runs that weren't added for it."]}}